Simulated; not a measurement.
{"formula": "HfNb2Si2", "space_group": "P4/mbm", "property": "plasma frequency and Fermi velocity", "method": {"name": "r²SCAN", "program": "The DFT code and BoltzTraP2 26.3.1", "known_error": "In our tests on 28 metals, its plasma frequencies missed the measured ones by 13% in the median and were mostly too high, most of all in the magnets Fe and FeSn, at 1.7 and 2.6 times the measured."}, "notes": ["BoltzTraP2 interpolated the bands from 2035 irreducible k-points. The sums over the Fermi surface are at 300 K, without spin–orbit coupling. The plasma frequency is Drude's, unscreened. All electrons are taken to have one mean free path λ, which isn't calculated. Correlations that make electrons heavier are left out."], "structure": {"cell": {"a": 6.849, "c": 3.497}, "sites": [["Hf", "2a", 0, 0, 0], ["Nb", "4h", 0.1712, 0.6712, 0.5], ["Si", "4g", 0.3753, 0.8753, 0]], "relaxed_in": "r²SCAN", "starting_structure": "a calculated one from the Open Quantum Materials Database"}, "values": {"plasma_frequency_eV": 2.66, "rms_fermi_velocity_1e5_m_per_s": 4.61, "resistivity_times_mean_free_path_1e-16_ohm_m2": 33.5, "lowest_plasma_frequency_eV": 2.39, "highest_plasma_frequency_eV": 3.13, "resistivity_times_mean_free_path_along_best_axis_1e-16_ohm_m2": 24.8, "resistivity_times_mean_free_path_along_worst_axis_1e-16_ohm_m2": 40.5}, "ground_state": {"method": "r²SCAN", "program": "dft", "energy_above_hull_meV_per_atom": 10, "magnetic_order": "none"}, "notes_on_the_results": {"notes": ["The plasma frequency is 2.39 eV in the ab plane and 3.13 along c, with a root mean square of 2.66. On their own k-mesh, these sums have 0.21 states per eV and atom at the Fermi level.", "The resistivity times λ is 40.5 × 10⁻¹⁶ Ω m² in the ab plane and 24.8 along c, with a harmonic mean of 33.5."]}, "run_times": {"this_property": ["r²SCAN single point with band energies (10 atoms, 256 k-points, bands at 60 k-points): 16 s on 4 vCPUs (AMD EPYC).", "r²SCAN single point with band energies, 9 runs (10 atoms, 256 k-points): from 9 s (bands at 138 k-points) to 23 s (bands at 1,018 k-points) on 16 vCPUs (AMD EPYC), summing to 2.2 min.", "BoltzTraP2, band interpolation and Boltzmann transport, 5 runs (10 atoms): from 4 s (6 bands, 60 irreducible k-points) to 41 s (7 bands, 2,035 irreducible k-points) on 4 vCPUs (AMD EPYC), summing to 63 s.", "Together these used 40 vCPU-minutes."]}}